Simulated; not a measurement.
{"material": "amorphous Sn₇₀Si₁₆Zn₁₄ oxide", "family": "amorphous oxide semiconductors", "design": {"base": "Sn", "second": "Zn", "second_percent": 14, "third": "Si", "third_percent": 16, "fourth": null, "fourth_percent": 0}, "nominal_atomic_percent": {"O": 65.03, "Si": 5.59, "Sn": 24.48, "Zn": 4.9}, "method": "One cell of this glass, which learned potentials quenched from the melt and DFT then relaxed. One cell's values scatter about the glass's. Springs kept the hot anions from pairing. So fast a quench leaves more disorder than a real glass has, and the composition may really crystallise or unmix. VASP then calculated the cells in r²SCAN+rVV10 at one k-point, without spin. A cell counts as relaxed if no force is over 0.15 eV/Å. A learned potential proposes how the ions follow a strain or a field, and directions in which it slides are pinned. That can leave one cell's modulus a fifth too high. The moduli are Voigt's averages, an upper bound. Neighbours are counted within 1.32 times the cation's usual distance to its three nearest anions, and their means are over the cations. The mean bond length averages each kind of bond's median. The formation energy is from the elements' crystals and molecules, whose runs had their own cutoff and k-meshes, with no correction. The electrons' responses are plain r²SCAN's. ε∞ is from our DFT code, by perturbation theory on a 3×3×3 mesh, with the cells as VASP had relaxed them. The ions' part of κ is VASP's, with Born charges from a finite field at one k-point. The spectrum is VASP's, of independent electrons on a 3×3×3 mesh, with the empty bands raised by HSE06's shift. Tauc's line is fitted where α is 30,000 to 200,000 per cm, and no gap is given where it ends well below the cells' lowest transitions. The index is at 633 nm, from our DFT code's ε∞, with that spectrum's dispersion.", "check_against_measurements": {"summary": "Against measurements on dense films and bulk glasses of oxides and oxynitrides, this method's mean error, and its root-mean-square error in a change, were: density 1% low and 5% (45 cases); Young's modulus 18% low and 21% (29 cases); index 1% high and 3% (34 cases); dielectric constant κ 3% low and 37% (76 cases); Tauc gap 13% low and 23% (31 cases, and 1 with no value). Over amorphous materials of all sorts, they were 1% high and 2% for 50 bond lengths, and 1% high and 13% for 53 coordination numbers. No formation energy or thermal conductivity was compared. Those cases had ε∞ from VASP's finite field at one k-point, so the index and κ with our DFT code's ε∞ haven't been compared with measurements.", "properties": {"density": {"bar": "met", "least_change_taken_as_resolved": "12%"}, "Young's modulus": {"bar": "missed, with an error in a change of 21% (23% among films), against a bar of 11% and 64% for predicting no change", "least_change_taken_as_resolved": "26%"}, "refractive index": {"bar": "missed, with an error in a change of 4.1% among films, against a bar of 3.5% and 19% for predicting no change", "least_change_taken_as_resolved": "7%"}, "dielectric constant κ": {"bar": "missed, with an error in a change of 37% (45% among films), against a bar of 15% and 90% for predicting no change", "least_change_taken_as_resolved": "57%"}, "mean bond length": {"bar": "missed, with an error in a change of 2.7% among films, against a bar of 2% and 22% for predicting no change", "least_change_taken_as_resolved": "4%"}, "mean coordination number": {"bar": "missed, with an error in a change of 13% (15% among films), against a bar of 10% and 69% for predicting no change", "least_change_taken_as_resolved": "17%"}}}, "atoms_in_the_cell": {"O": 65, "Si": 5, "Sn": 25, "Zn": 5}, "density_g_per_cm3": 5.896, "youngs_modulus_gpa": 119.799, "mean_coordination": 5.4, "mean_bond_length_angstrom": 2.008, "formation_energy_ev_per_atom": -1.889, "static_dielectric_constant": 12.255, "refractive_index": 2.017, "bulk_modulus_gpa": 101.937, "shear_modulus_gpa": 45.931, "electronic_dielectric_constant": 3.908, "hse06_gap_between_levels_at_gamma_ev": 2.642, "failures": [], "structure_from_the_learned_potential": {"cubic_cell_side_angstrom": 10.831, "positions_angstrom": {"O": [[4.21, 3.986, 4.002], [5.049, 9.57, 2.074], [1.704, 10.773, 6.45], [1.208, 4.157, 3.327], [6.666, 0.643, 1.949], [4.967, 5.517, 9.873], [9.722, 9.121, 5.293], [1.459, 1.201, 2.438], [8.704, 1.6, 6.814], [6.723, 4.974, 4.219], [3.934, 8.71, 5.855], [4.442, 6.887, 3.304], [7.383, 10.717, 10.515], [8.563, 8.234, 9.838], [0.514, 8.253, 10.745], [9.533, 4.174, 2.436], [8.214, 2.99, 10.557], [7.128, 4.525, 8.196], [8.93, 10.066, 8.136], [10.486, 0.282, 10.333], [8.751, 4.386, 6.274], [10.437, 1.865, 4.647], [7.494, 9.052, 1.707], [10.088, 6.37, 4.527], [6.957, 2.256, 3.941], [6.047, 3.727, 1.337], [3.256, 7.052, 0.018], [6.416, 6.48, 1.64], [5.88, 8.843, 10.591], [1.553, 7.059, 2.768], [5.23, 2.68, 9.765], [0.025, 6.163, 7.818], [8.205, 5.598, 10.312], [8.531, 7.047, 7.009], [2.848, 1.818, 10.421], [5.55, 2.719, 6.264], [2.657, 2.174, 5.303], [3.472, 1.48, 7.642], [0.681, 4.367, 6.091], [3.653, 4.557, 1.171], [4.905, 0.43, 0.281], [9.147, 7.057, 2.267], [0.442, 8.75, 7.844], [0.972, 2.318, 7.475], [1.43, 7.959, 5.666], [3.382, 9.561, 8.859], [3.014, 5.987, 5.382], [4.086, 1.821, 2.568], [2.286, 4.721, 9.782], [10.403, 9.631, 2.402], [7.003, 9.585, 6.398], [0.11, 5.643, 0.678], [9.043, 1.497, 2.182], [5.731, 0.021, 8.096], [0.189, 2.67, 0.737], [2.402, 10.165, 0.912], [7.349, 7.824, 4.277], [6.035, 7.928, 8.212], [5.43, 5.887, 6.502], [10.222, 4.017, 8.959], [3.144, 4.433, 7.186], [2.353, 9.361, 3.372], [8.124, 10.744, 4.081], [3.306, 7.016, 7.882], [4.577, 0.226, 4.54]], "Si": [[3.456, 5.445, 10.618], [2.184, 1.438, 6.72], [6.211, 10.219, 0.907], [3.84, 5.879, 6.834], [7.704, 1.144, 3.048]], "Sn": [[1.266, 0.984, 0.454], [1.271, 4.48, 8.13], [10.288, 9.283, 9.479], [8.937, 5.457, 8.174], [8.86, 8.925, 3.364], [6.562, 4.159, 10.117], [10.428, 7.459, 6.255], [7.095, 9.542, 8.848], [4.461, 7.862, 9.471], [9.771, 4.151, 0.221], [2.917, 7.703, 4.304], [4.293, 0.744, 9.221], [3.538, 10.744, 2.666], [5.287, 5.14, 2.669], [4.424, 2.557, 0.773], [0.021, 5.75, 2.675], [2.346, 9.017, 7.161], [10.111, 2.855, 6.269], [6.696, 4.258, 6.161], [4.995, 2.147, 4.455], [10.761, 2.49, 2.823], [8.672, 10.608, 6.14], [1.168, 8.74, 1.686], [2.36, 4.103, 4.952], [7.922, 7.324, 0.656]], "Zn": [[8.714, 1.156, 0.191], [5.933, 8.081, 2.917], [8.255, 6.02, 3.961], [6.737, 7.625, 6.298], [5.196, 10.241, 6.206]]}}, "structure_relaxed_by_dft": {"cubic_cell_side_angstrom": 10.802, "positions_angstrom": {"O": [[4.195, 3.979, 3.998], [5.042, 9.554, 2.083], [1.71, 10.725, 6.418], [1.199, 4.135, 3.315], [6.657, 0.666, 1.915], [4.936, 5.538, 9.88], [9.72, 9.108, 5.265], [1.463, 1.176, 2.45], [8.628, 1.624, 6.766], [6.699, 4.96, 4.212], [3.944, 8.666, 5.835], [4.428, 6.864, 3.299], [7.354, 10.677, 10.455], [8.548, 8.2, 9.78], [0.533, 8.205, 10.667], [9.49, 4.164, 2.437], [8.182, 2.978, 10.526], [7.108, 4.515, 8.176], [8.93, 10.07, 8.098], [10.455, 0.273, 10.302], [8.733, 4.396, 6.257], [10.411, 1.869, 4.66], [7.496, 9.062, 1.7], [10.065, 6.372, 4.499], [6.924, 2.248, 3.94], [6.028, 3.723, 1.326], [3.215, 7.061, 0.058], [6.387, 6.474, 1.642], [5.887, 8.775, 10.594], [1.568, 7.003, 2.75], [5.204, 2.681, 9.728], [0.036, 6.168, 7.82], [8.174, 5.595, 10.288], [8.506, 7.052, 6.994], [2.826, 1.818, 10.4], [5.52, 2.708, 6.265], [2.651, 2.17, 5.289], [3.457, 1.477, 7.624], [0.681, 4.372, 6.083], [3.627, 4.552, 1.201], [4.892, 0.42, 0.28], [9.117, 7.035, 2.229], [0.449, 8.73, 7.807], [0.959, 2.298, 7.461], [1.435, 7.922, 5.646], [3.374, 9.533, 8.851], [3.012, 5.964, 5.38], [4.075, 1.823, 2.558], [2.271, 4.704, 9.781], [10.41, 9.565, 2.35], [7.003, 9.562, 6.394], [0.136, 5.606, 0.665], [9.032, 1.493, 2.183], [5.707, 0.019, 8.07], [0.188, 2.659, 0.741], [2.409, 10.13, 0.881], [7.341, 7.802, 4.26], [6.016, 7.894, 8.199], [5.422, 5.863, 6.493], [10.184, 4.002, 8.921], [3.138, 4.411, 7.196], [2.352, 9.316, 3.343], [8.104, 10.71, 4.057], [3.291, 7.0, 7.875], [4.549, 0.219, 4.531]], "Si": [[3.417, 5.45, 10.629], [2.173, 1.425, 6.698], [6.199, 10.189, 0.903], [3.833, 5.855, 6.833], [7.68, 1.149, 3.038]], "Sn": [[1.253, 0.972, 0.464], [1.267, 4.491, 8.119], [10.263, 9.256, 9.435], [8.906, 5.479, 8.175], [8.865, 8.895, 3.342], [6.535, 4.153, 10.086], [10.404, 7.439, 6.232], [7.089, 9.515, 8.78], [4.451, 7.833, 9.473], [9.737, 4.135, 0.221], [2.91, 7.674, 4.293], [4.275, 0.741, 9.2], [3.516, 10.72, 2.652], [5.276, 5.128, 2.669], [4.4, 2.563, 0.769], [0.015, 5.731, 2.658], [2.355, 8.978, 7.144], [10.077, 2.86, 6.289], [6.685, 4.234, 6.148], [4.962, 2.139, 4.457], [10.739, 2.48, 2.83], [8.665, 10.593, 6.105], [1.21, 8.665, 1.634], [2.35, 4.097, 4.937], [7.859, 7.337, 0.638]], "Zn": [[8.677, 1.141, 0.187], [5.909, 8.076, 2.94], [8.234, 5.992, 3.927], [6.694, 7.596, 6.259], [5.181, 10.209, 6.189]]}}, "run_times": ["r²SCAN response to a field in our DFT code, 4 runs (100 to 103 atoms): 28 to 39 s each on one H100."]}